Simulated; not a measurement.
{"material": "amorphous SiO₂/largely crystalline HfO₂ with an oxide layer of 50% Bi and 50% Zr", "family": "dipole layers between amorphous silica and largely crystalline hafnia", "design": {"dopant": "Bi", "codopant": "Zr", "share": 50}, "added_cations_1e14_per_cm2": {"Bi": 3.63, "Zr": 3.63}, "method": "Learned potentials made this structure. NEP89 quenched the two films, and PET-MAD relaxed them, and then, with every mass set to 25 u, melted the middle of the stack at 5000 K, held it at 3200 K for 4.5 ps, cooled it to 1400 K in 9 ps and then to 100 K, and relaxed it. r²SCAN at 500 eV (PAW, Γ point, dipole correction) then relaxed it for up to 12 steps, towards 0.12 eV/Å. Atoms tagged 0 stayed where the potentials put them, and those tagged 2 moved as one body. The undoped stacks' and crystalline oxides' values were calculated beforehand in the DFT code, with the same PAW files. A threshold shift is the vacuum step of a blank, which is the same stack with a layer of HfO₂, less this stack's.", "check_against_measurements": "This method missed its check: for six elements, differences between mean shifts were 0.32 V off, where 0.25 was allowed and predicting no change gives 0.44. That supports a large change's direction, and not its size. The other quantities are unchecked. No measured shift was compared for Bi. No measured shift was compared for Zr.", "limits": "There is no silicon channel, gate metal or fixed charge, and the layer was put at the interface by hand. The potentials have no explicit long-range electrostatics. PET-MAD's energies favour large dipoles more than r²SCAN's do, so it probably exaggerates differences between layers. The slab's free faces can set its gap. The melt's height is fixed by an assumed volume for each oxide, which the added thickness mostly repeats.", "note": "This is one small glass. Its step scatters from glass to glass by 0.6 to 1.2 V, depending on the layer, so only the mean of many is a prediction. A state's shares are as the DFT code divides it among the atoms, and another division would give other shares.", "zero_of_the_shifts": "The blank only adds HfO₂ to HfO₂, which should shift nothing, yet its vacuum step lies 0.26 ± 0.05 V from that of the stack with no layer, for an unknown cause. So the zero of these shifts is unsure by about that much, and those from the blank were mostly more negative than the measured ones.", "threshold_shift_of_all_cells_V": {"mean": -0.333, "standard_error": 0.068, "cells": 127, "mean_from_the_stack_with_no_layer": -0.069}, "r2SCAN": {"vacuum_step_hafnia_less_silica_eV": -1.646, "slab_gap_eV": 3.295, "highest_filled_state_shares": {"O": 0.9, "Si": 0.04, "Hf": 0.01, "Bi": 0.05, "Zr": 0.0}, "lowest_empty_state_shares": {"O": 0.39, "Si": 0.01, "Hf": 0.03, "Bi": 0.41, "Zr": 0.15}, "threshold_shift_V": 0.73, "largest_force_left_eV_per_angstrom": 0.109, "dopants": {"Bi": {"effective_coordination_number": 4.91, "oxygen_bond_angstrom": 2.305, "share_of_its_oxygens_on_Si": 0.45, "share_of_its_oxygens_on_Hf": 0.5}, "Zr": {"effective_coordination_number": 5.29, "oxygen_bond_angstrom": 2.079, "share_of_its_oxygens_on_Si": 0.32, "share_of_its_oxygens_on_Hf": 0.68}}, "Si_O_Si_bridges": 42, "oxygens_on_one_Si": 12, "O_O_bonds": 0}, "structure_from_the_learned_potentials": {"cell_angstrom": [10.5, 10.5, 30.0], "elements": "O O O O O O O O O O Si O O Si O Si O Si Si Si O O Si O Si Si O O O O O O O O O Si Si Si Si O O O O Si Si Si Si O O O O O O Si O Si Si Si O Si Si O O O Si O O O O O O O O O Hf O O Hf O O O O Hf Hf O Hf Hf O O O O O O O Hf Hf Hf O O O Hf O O O O Hf O O O O O Hf Hf O O O O Hf O O O Hf Hf O O Hf Hf O O O Hf O Hf O O Hf Hf O Hf O Hf O O O Bi Zr O O O Bi O O Bi O O O O O Zr Bi O O O O Zr Zr", "tags": "1111110101100110011011001100011111101000000011001010110101000101010000002122121222221111211211111221122111122212122222112121221122222111112122111111111111111111111111", "positions_angstrom": [[7.916, 6.178, 14.004], [5.687, 4.031, 12.291], [9.367, 9.913, 11.124], [1.254, 0.496, 10.432], [10.452, 6.154, 14.493], [9.515, 5.548, 11.876], [4.453, 9.65, 7.185], [2.921, 7.874, 20.359], [8.537, 1.467, 6.736], [8.332, 7.42, 10.608], [4.559, 5.204, 12.283], [7.376, 3.233, 5.423], [0.946, 4.693, 7.425], [2.918, 2.892, 13.228], [5.712, 0.109, 11.004], [6.876, 3.673, 9.346], [5.668, 2.308, 6.948], [3.839, 8.956, 14.383], [1.216, 2.128, 10.814], [7.638, 4.477, 6.464], [7.539, 4.776, 10.342], [6.965, 2.122, 9.848], [7.037, 1.801, 6.208], [3.736, 7.984, 9.244], [10.382, 6.861, 16.052], [10.399, 10.292, 9.938], [4.227, 7.091, 6.837], [0.634, 2.072, 7.016], [2.06, 8.692, 7.318], [7.142, 2.331, 13.823], [3.177, 4.5, 12.857], [4.223, 5.824, 10.837], [4.873, 9.384, 13.225], [9.728, 3.169, 16.005], [9.583, 7.947, 12.86], [10.15, 5.696, 7.449], [8.657, 8.597, 11.703], [1.544, 3.213, 7.754], [5.978, 0.838, 9.595], [6.539, 0.26, 5.831], [0.088, 8.867, 9.15], [5.784, 6.479, 8.814], [7.687, 3.846, 7.962], [4.573, 2.698, 8.074], [5.822, 9.299, 11.932], [4.827, 7.056, 9.984], [0.469, 8.68, 7.568], [9.09, 5.178, 6.323], [7.334, 9.13, 12.47], [5.279, 3.87, 8.989], [3.864, 10.043, 15.564], [10.352, 9.984, 6.793], [2.554, 2.235, 11.809], [5.808, 3.202, 13.703], [9.738, 0.863, 8.923], [9.348, 6.4, 13.271], [5.798, 6.813, 7.206], [8.77, 5.846, 10.403], [4.536, 1.378, 9.03], [9.944, 0.983, 7.323], [3.575, 8.362, 7.655], [5.567, 8.0, 11.033], [6.461, 5.6, 6.377], [1.478, 7.094, 16.317], [6.073, 9.755, 7.048], [1.816, 2.806, 14.433], [9.519, 5.755, 8.942], [6.605, 8.215, 6.896], [3.15, 3.108, 7.413], [6.627, 10.364, 8.464], [1.504, 2.949, 9.342], [10.481, 7.232, 7.051], [4.672, 1.326, 22.76], [0.994, 2.541, 18.63], [1.17, 8.047, 24.149], [1.167, 9.301, 22.566], [6.697, 8.327, 15.999], [6.419, 5.463, 23.049], [1.155, 10.469, 18.988], [1.172, 6.576, 22.761], [6.418, 4.088, 24.519], [8.166, 9.303, 22.566], [9.919, 5.464, 23.049], [4.672, 2.796, 24.151], [2.473, 8.374, 13.783], [9.84, 6.49, 19.26], [1.265, 3.879, 20.468], [2.955, 10.407, 20.904], [8.169, 6.578, 22.759], [2.886, 1.902, 17.042], [2.974, 5.06, 20.915], [1.173, 4.05, 22.569], [4.866, 4.89, 18.787], [6.447, 10.469, 20.529], [4.568, 9.012, 20.355], [1.184, 9.017, 20.435], [6.694, 1.374, 18.894], [2.921, 1.648, 24.577], [2.919, 4.089, 24.527], [4.048, 10.035, 18.618], [8.258, 3.761, 20.562], [9.915, 1.649, 24.576], [2.921, 6.899, 24.577], [6.399, 5.218, 20.881], [8.732, 0.396, 15.496], [8.208, 9.514, 16.709], [8.177, 5.05, 18.987], [6.419, 9.339, 24.524], [8.17, 1.331, 22.75], [4.67, 6.578, 22.758], [4.337, 7.615, 15.431], [9.917, 0.213, 23.05], [4.671, 3.748, 20.467], [6.418, 6.897, 24.576], [9.919, 6.899, 24.575], [4.676, 9.302, 22.564], [4.667, 4.051, 22.568], [2.919, 0.213, 23.049], [9.58, 8.229, 16.107], [9.833, 7.945, 20.718], [1.169, 1.326, 22.766], [2.852, 1.182, 18.984], [4.671, 8.047, 24.149], [9.876, 5.233, 20.925], [2.92, 9.34, 24.518], [8.169, 2.797, 24.145], [4.979, 9.163, 16.975], [6.55, 2.688, 20.554], [8.17, 4.055, 22.563], [6.424, 1.646, 24.574], [8.169, 8.048, 24.15], [9.918, 4.091, 24.52], [6.422, 0.211, 23.048], [5.009, 7.711, 18.456], [1.011, 5.194, 18.984], [6.421, 6.384, 19.124], [8.097, 9.04, 20.395], [0.856, 7.772, 18.792], [1.17, 2.799, 24.153], [4.778, 2.159, 18.897], [2.92, 5.461, 23.054], [9.914, 9.34, 24.521], [9.885, 10.446, 20.945], [6.354, 7.894, 20.611], [2.503, 6.386, 14.536], [1.414, 3.104, 16.427], [6.739, 2.75, 17.178], [2.877, 2.605, 20.456], [10.424, 2.47, 11.669], [9.193, 1.9, 14.066], [9.716, 5.803, 17.086], [10.023, 2.672, 20.825], [2.588, 6.526, 18.411], [8.502, 2.516, 18.794], [6.759, 5.616, 16.9], [6.392, 10.482, 17.397], [5.751, 4.322, 14.915], [2.536, 4.662, 16.552], [10.056, 1.222, 19.378], [4.709, 3.505, 16.949], [8.11, 7.666, 18.778], [8.55, 10.357, 18.7], [4.954, 6.345, 13.357], [4.38, 2.378, 13.823], [8.235, 4.094, 17.129], [6.248, 6.438, 15.038]]}, "structure_after_r2SCAN": {"cell_angstrom": [10.5, 10.5, 30.0], "elements": "O O O O O O O O O O Si O O Si O Si O Si Si Si O O Si O Si Si O O O O O O O O O Si Si Si Si O O O O Si Si Si Si O O O O O O Si O Si Si Si O Si Si O O O Si O O O O O O O O O Hf O O Hf O O O O Hf Hf O Hf Hf O O O O O O O Hf Hf Hf O O O Hf O O O O Hf O O O O O Hf Hf O O O O Hf O O O Hf Hf O O Hf Hf O O O Hf O Hf O O Hf Hf O Hf O Hf O O O Bi Zr O O O Bi O O Bi O O O O O Zr Bi O O O O Zr Zr", "tags": "1111110101100110011011001100011111101000000011001010110101000101010000002122121222221111211211111221122111122212122222112121221122222111112122111111111111111111111111", "positions_angstrom": [[8.038, 6.124, 13.795], [5.683, 3.865, 11.988], [9.348, 9.946, 11.111], [1.283, 0.433, 10.369], [10.588, 6.073, 14.27], [9.642, 5.524, 11.725], [4.453, 9.65, 7.185], [3.058, 7.737, 20.022], [8.537, 1.467, 6.736], [8.321, 7.42, 10.581], [4.581, 5.044, 12.098], [7.376, 3.233, 5.423], [0.946, 4.693, 7.425], [3.049, 2.718, 13.081], [5.754, 0.083, 10.988], [6.876, 3.673, 9.346], [5.668, 2.308, 6.948], [3.796, 8.88, 14.224], [1.315, 2.049, 10.739], [7.638, 4.477, 6.464], [7.538, 4.785, 10.335], [6.974, 2.119, 9.837], [7.037, 1.801, 6.208], [3.736, 7.984, 9.244], [10.517, 6.796, 15.811], [10.391, 10.282, 9.921], [4.227, 7.091, 6.837], [0.634, 2.072, 7.016], [2.06, 8.692, 7.318], [7.293, 2.132, 13.295], [3.232, 4.328, 12.713], [4.156, 5.789, 10.742], [4.877, 9.374, 13.146], [9.847, 3.124, 15.716], [9.681, 7.937, 12.744], [10.15, 5.696, 7.449], [8.676, 8.593, 11.664], [1.544, 3.213, 7.754], [5.978, 0.838, 9.595], [6.539, 0.26, 5.831], [0.088, 8.867, 9.15], [5.784, 6.479, 8.814], [7.687, 3.846, 7.962], [4.573, 2.698, 8.074], [5.852, 9.263, 11.89], [4.812, 7.042, 9.966], [0.469, 8.68, 7.568], [9.09, 5.178, 6.323], [7.353, 9.07, 12.459], [5.279, 3.87, 8.989], [3.804, 9.925, 15.439], [10.352, 9.984, 6.793], [2.687, 2.083, 11.656], [5.99, 3.045, 13.382], [9.738, 0.863, 8.923], [9.47, 6.375, 13.103], [5.798, 6.813, 7.206], [8.764, 5.853, 10.359], [4.536, 1.378, 9.03], [9.944, 0.983, 7.323], [3.575, 8.362, 7.655], [5.58, 7.948, 11.023], [6.461, 5.6, 6.377], [1.61, 6.999, 16.069], [6.073, 9.755, 7.048], [1.903, 2.566, 14.218], [9.519, 5.755, 8.942], [6.605, 8.215, 6.896], [3.15, 3.108, 7.413], [6.627, 10.364, 8.464], [1.504, 2.949, 9.342], [10.481, 7.232, 7.051], [4.799, 1.169, 22.384], [1.102, 2.378, 18.287], [1.297, 7.89, 23.774], [1.294, 9.144, 22.19], [6.809, 8.241, 15.644], [6.546, 5.306, 22.673], [1.297, 10.306, 18.624], [1.299, 6.419, 22.386], [6.545, 3.931, 24.144], [8.293, 9.146, 22.191], [10.046, 5.307, 22.674], [4.798, 2.638, 23.775], [2.476, 8.289, 13.564], [9.957, 6.334, 18.924], [1.375, 3.711, 20.097], [3.078, 10.265, 20.547], [8.296, 6.422, 22.383], [3.018, 1.825, 16.736], [3.084, 4.918, 20.52], [1.3, 3.893, 22.194], [4.982, 4.735, 18.421], [6.591, 10.318, 20.168], [4.711, 8.861, 20.019], [1.31, 8.866, 20.076], [6.803, 1.234, 18.542], [3.048, 1.491, 24.201], [3.046, 3.932, 24.152], [4.236, 9.936, 18.311], [8.395, 3.579, 20.195], [10.042, 1.492, 24.201], [3.048, 6.742, 24.201], [6.513, 5.058, 20.518], [8.909, 0.32, 15.098], [8.325, 9.473, 16.293], [8.292, 4.881, 18.64], [6.546, 9.182, 24.149], [8.297, 1.174, 22.375], [4.797, 6.421, 22.382], [4.391, 7.525, 15.186], [10.044, 0.056, 22.674], [4.802, 3.595, 20.092], [6.545, 6.74, 24.2], [10.046, 6.742, 24.2], [4.803, 9.145, 22.189], [4.794, 3.894, 22.192], [3.046, 0.056, 22.674], [9.73, 8.166, 15.84], [9.955, 7.784, 20.384], [1.296, 1.169, 22.39], [2.984, 1.035, 18.639], [4.798, 7.89, 23.773], [10.013, 5.054, 20.556], [3.047, 9.183, 24.142], [8.296, 2.64, 23.77], [5.111, 9.047, 16.674], [6.676, 2.534, 20.206], [8.297, 3.898, 22.188], [6.551, 1.489, 24.198], [8.296, 7.891, 23.775], [10.045, 3.934, 24.145], [6.549, 0.054, 22.673], [5.144, 7.593, 18.13], [1.125, 4.999, 18.582], [6.542, 6.232, 18.779], [8.226, 8.874, 20.029], [0.995, 7.591, 18.484], [1.296, 2.642, 23.778], [4.904, 2.035, 18.55], [3.047, 5.304, 22.678], [10.042, 9.183, 24.146], [10.008, 10.284, 20.568], [6.481, 7.74, 20.287], [2.579, 6.267, 14.283], [1.493, 3.01, 16.173], [6.841, 2.633, 16.852], [2.996, 2.456, 20.1], [10.529, 2.408, 11.611], [9.384, 1.867, 13.642], [9.813, 5.724, 16.791], [10.15, 2.487, 20.465], [2.738, 6.349, 18.118], [8.62, 2.341, 18.438], [6.843, 5.545, 16.62], [6.519, 10.404, 17.0], [6.134, 4.143, 14.595], [2.651, 4.558, 16.16], [10.174, 1.047, 19.0], [4.821, 3.356, 16.551], [8.229, 7.48, 18.47], [8.687, 10.18, 18.309], [5.024, 6.146, 13.191], [4.536, 2.273, 13.671], [8.319, 3.979, 16.773], [6.35, 6.353, 14.787]]}, "run_times": ["melt and quench of 2 cells with the learned potential PET-MAD, 64 runs (166 atoms): 2,964 to 5,564 s each on 4 vCPUs (AMD EPYC).", "r²SCAN relaxation, 128 runs (166 atoms): 110 to 725 s each on 16 vCPUs (AMD EPYC, Intel Xeon).", "HSE06 single point, 4 runs (166 atoms): 494 to 808 s each on 16 vCPUs (AMD EPYC, Intel Xeon)."]}